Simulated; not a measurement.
{"material": "amorphous SiO₂/largely crystalline HfO₂ with an oxide layer of 50% B and 50% Ce", "family": "dipole layers between amorphous silica and largely crystalline hafnia", "design": {"dopant": "B", "codopant": "Ce", "share": 50}, "added_cations_1e14_per_cm2": {"B": 3.63, "Ce": 3.63}, "method": "Learned potentials made this structure. NEP89 quenched the two films, and PET-MAD relaxed them, and then, with every mass set to 25 u, melted the middle of the stack at 5000 K, held it at 3200 K for 4.5 ps, cooled it to 1400 K in 9 ps and then to 100 K, and relaxed it. r²SCAN at 500 eV (PAW, Γ point, dipole correction) then relaxed it for up to 12 steps, towards 0.12 eV/Å. Atoms tagged 0 stayed where the potentials put them, and those tagged 2 moved as one body. The undoped stacks' and crystalline oxides' values were calculated beforehand in the DFT code, with the same PAW files. A threshold shift is the vacuum step of a blank, which is the same stack with a layer of HfO₂, less this stack's.", "check_against_measurements": "This method missed its check: for six elements, differences between mean shifts were 0.32 V off, where 0.25 was allowed and predicting no change gives 0.44. That supports a large change's direction, and not its size. The other quantities are unchecked. No measured shift was compared for B. No measured shift was compared for Ce.", "limits": "There is no silicon channel, gate metal or fixed charge, and the layer was put at the interface by hand. The potentials have no explicit long-range electrostatics. PET-MAD's energies favour large dipoles more than r²SCAN's do, so it probably exaggerates differences between layers. The slab's free faces can set its gap. The melt's height is fixed by an assumed volume for each oxide, which the added thickness mostly repeats.", "note": "This is one small glass. Its step scatters from glass to glass by 0.6 to 1.2 V, depending on the layer, so only the mean of many is a prediction. A state's shares are as the DFT code divides it among the atoms, and another division would give other shares.", "zero_of_the_shifts": "The blank only adds HfO₂ to HfO₂, which should shift nothing, yet its vacuum step lies 0.26 ± 0.05 V from that of the stack with no layer, for an unknown cause. So the zero of these shifts is unsure by about that much, and those from the blank were mostly more negative than the measured ones.", "threshold_shift_of_all_cells_V": {"mean": -0.518, "standard_error": 0.064, "cells": 124, "mean_from_the_stack_with_no_layer": -0.257}, "r2SCAN": {"vacuum_step_hafnia_less_silica_eV": -1.311, "slab_gap_eV": 1.607, "highest_filled_state_shares": {"O": 0.96, "Si": 0.0, "Hf": 0.04, "Ce": 0.0, "B": 0.0}, "lowest_empty_state_shares": {"O": 0.03, "Si": 0.0, "Hf": 0.0, "Ce": 0.97, "B": 0.0}, "threshold_shift_V": -0.15, "largest_force_left_eV_per_angstrom": 0.767, "dopants": {"B": {"effective_coordination_number": 3.18, "oxygen_bond_angstrom": 1.392, "share_of_its_oxygens_on_Si": 0.3, "share_of_its_oxygens_on_Hf": 0.2}, "Ce": {"effective_coordination_number": 4.89, "oxygen_bond_angstrom": 2.197, "share_of_its_oxygens_on_Si": 0.33, "share_of_its_oxygens_on_Hf": 0.52}}, "Si_O_Si_bridges": 42, "oxygens_on_one_Si": 12, "O_O_bonds": 0}, "structure_from_the_learned_potentials": {"cell_angstrom": [10.5, 10.5, 29.0], "elements": "O Si O O O O O O O O O O O Si Si Si O O Si Si O O O O Si Si O Si Si O Si O Si O O O O Si O Si Si O O O Si O O O O O Si O O O O O O O Si O Si O Si O O Si Si Si Si O O O Hf O O Hf Hf O O O O O O O O O O O O Hf O O O Hf O Hf O O O O O O Hf O Hf O O Hf Hf Hf O O Hf O O O Hf Hf O O O O Hf O Hf Hf O Hf O Hf O Hf O O Hf Hf O O O Hf O O O Hf Ce O O B Ce O B O B Ce O O B O Ce O O O O O O O", "tags": "0110011100010000110011011111000110010011100000101001011000011110001100111112112222211121222111121121222111221121222211221121212211222112221112121111111111111111111111", "positions_angstrom": [[9.02, 7.674, 6.047], [9.823, 7.167, 11.442], [3.906, 7.889, 10.8], [6.569, 7.898, 8.657], [5.704, 0.952, 7.699], [9.925, 2.318, 11.212], [6.813, 5.468, 13.672], [1.432, 4.559, 8.98], [7.184, 9.766, 6.109], [5.627, 4.313, 5.481], [6.888, 3.154, 7.366], [2.975, 5.566, 10.54], [9.786, 10.264, 6.007], [10.114, 6.482, 6.385], [3.222, 9.884, 6.327], [6.782, 3.162, 5.738], [3.116, 9.209, 12.867], [9.105, 6.019, 12.39], [4.653, 4.762, 6.747], [9.652, 3.538, 6.022], [5.623, 6.01, 10.33], [2.263, 9.862, 10.256], [3.261, 10.345, 7.879], [5.645, 2.646, 9.767], [5.35, 4.83, 13.37], [4.257, 6.363, 11.127], [5.488, 9.187, 17.303], [3.996, 9.226, 14.261], [9.175, 4.836, 8.644], [6.327, 1.685, 5.247], [5.993, 0.391, 6.175], [7.183, 10.025, 10.046], [3.453, 9.357, 11.257], [0.166, 2.249, 5.88], [3.303, 5.57, 6.322], [0.578, 6.681, 10.5], [5.41, 5.811, 7.713], [2.508, 6.942, 6.739], [4.612, 4.216, 14.668], [6.346, 2.815, 11.22], [7.831, 8.716, 9.367], [2.224, 7.022, 8.332], [3.272, 8.268, 6.247], [9.987, 6.098, 7.977], [8.67, 9.215, 6.538], [1.891, 0.118, 5.706], [8.688, 7.82, 10.431], [4.352, 3.371, 7.583], [6.643, 1.386, 11.888], [10.084, 5.055, 5.575], [0.534, 0.724, 6.409], [9.712, 4.311, 10.082], [1.067, 7.062, 6.028], [4.788, 10.269, 11.176], [8.642, 4.729, 18.103], [8.748, 9.251, 8.159], [8.274, 3.358, 5.166], [9.363, 3.619, 7.605], [5.638, 2.512, 8.172], [5.436, 3.678, 12.215], [6.39, 10.38, 11.396], [8.343, 8.432, 14.588], [8.424, 5.209, 13.648], [4.597, 10.316, 5.607], [0.81, 0.624, 8.039], [6.348, 6.304, 8.913], [1.736, 6.042, 9.534], [7.035, 9.244, 14.114], [2.168, 0.381, 8.929], [7.698, 5.417, 8.908], [10.435, 8.26, 12.479], [4.453, 6.022, 12.691], [6.397, 0.436, 16.861], [8.574, 3.577, 13.556], [0.36, 7.57, 16.036], [1.974, 0.878, 23.402], [1.612, 5.302, 19.696], [3.24, 5.881, 16.645], [3.724, 7.276, 23.833], [3.723, 10.083, 23.774], [7.222, 10.085, 23.782], [7.225, 2.027, 23.832], [3.724, 4.834, 23.779], [7.256, 3.932, 20.08], [0.084, 6.374, 20.072], [3.852, 3.566, 20.197], [8.964, 4.881, 21.826], [0.814, 4.927, 17.805], [8.973, 7.602, 22.018], [8.973, 0.88, 23.404], [5.472, 10.129, 21.82], [0.417, 0.698, 14.71], [7.148, 0.158, 14.952], [1.882, 9.954, 19.561], [0.704, 0.64, 18.56], [1.974, 6.128, 23.406], [7.258, 2.298, 16.396], [0.695, 3.151, 14.686], [8.963, 10.129, 21.82], [5.082, 3.907, 17.764], [7.222, 4.836, 23.787], [5.473, 4.88, 21.825], [5.475, 0.879, 23.405], [9.665, 2.662, 16.955], [4.257, 2.135, 18.84], [7.415, 9.163, 20.128], [3.724, 2.024, 23.832], [0.225, 3.465, 22.306], [0.563, 2.633, 18.336], [8.705, 5.662, 19.876], [1.972, 4.876, 21.823], [9.017, 1.771, 19.328], [3.726, 8.714, 22.303], [1.975, 2.35, 22.014], [5.474, 7.601, 22.02], [1.971, 10.125, 21.819], [3.838, 7.725, 17.173], [9.028, 10.298, 19.623], [0.222, 10.084, 23.771], [0.225, 7.276, 23.832], [0.096, 9.142, 20.188], [3.355, 6.28, 19.584], [0.224, 8.713, 22.302], [5.547, 6.815, 17.912], [7.224, 3.47, 22.309], [7.779, 2.898, 18.296], [7.225, 7.278, 23.834], [3.725, 3.465, 22.306], [0.464, 3.572, 20.111], [9.876, 6.013, 16.847], [0.226, 2.025, 23.831], [8.973, 6.13, 23.409], [5.476, 2.352, 22.02], [8.761, 7.214, 18.047], [7.036, 8.145, 18.424], [5.475, 6.129, 23.41], [8.974, 2.353, 22.018], [0.223, 4.834, 23.777], [2.537, 2.934, 17.889], [3.654, 4.05, 16.403], [4.446, 1.393, 16.706], [1.974, 7.599, 22.016], [1.817, 2.098, 13.125], [7.224, 8.719, 22.306], [5.243, 5.354, 19.584], [4.165, 0.3, 14.644], [8.028, 9.986, 17.8], [1.39, 1.739, 14.523], [1.407, 3.222, 10.664], [9.079, 5.534, 15.107], [3.67, 1.127, 15.597], [5.516, 8.615, 14.294], [9.091, 3.282, 10.826], [8.971, 2.137, 14.99], [2.614, 8.596, 18.402], [1.181, 4.349, 12.546], [1.221, 3.341, 13.402], [3.466, 0.599, 19.69], [0.018, 8.818, 14.497], [7.766, 3.495, 10.968], [7.048, 6.685, 19.997], [6.209, 1.528, 18.662], [3.162, 8.496, 15.417], [7.077, 9.446, 12.51], [2.514, 1.827, 15.466], [2.519, 1.8, 9.603]]}, "structure_after_r2SCAN": {"cell_angstrom": [10.5, 10.5, 29.0], "elements": "O Si O O O O O O O O O O O Si Si Si O O Si Si O O O O Si Si O Si Si O Si O Si O O O O Si O Si Si O O O Si O O O O O Si O O O O O O O Si O Si O Si O O Si Si Si Si O O O Hf O O Hf Hf O O O O O O O O O O O O Hf O O O Hf O Hf O O O O O O Hf O Hf O O Hf Hf Hf O O Hf O O O Hf Hf O O O O Hf O Hf Hf O Hf O Hf O Hf O O Hf Hf O O O Hf O O O Hf Ce O O B Ce O B O B Ce O O B O Ce O O O O O O O", "tags": "0110011100010000110011011111000110010011100000101001011000011110001100111112112222211121222111121121222111221121222211221121212211222112221112121111111111111111111111", "positions_angstrom": [[9.02, 7.674, 6.047], [9.776, 7.225, 11.372], [3.98, 8.026, 10.793], [6.569, 7.898, 8.657], [5.704, 0.952, 7.699], [9.82, 2.335, 11.254], [6.698, 5.616, 13.65], [1.425, 4.565, 8.999], [7.184, 9.766, 6.109], [5.627, 4.313, 5.481], [6.888, 3.154, 7.366], [2.944, 5.689, 10.539], [9.786, 10.264, 6.007], [10.114, 6.482, 6.385], [3.222, 9.884, 6.327], [6.782, 3.162, 5.738], [3.161, 9.469, 12.804], [8.994, 6.078, 12.241], [4.653, 4.762, 6.747], [9.652, 3.538, 6.022], [5.599, 6.043, 10.322], [2.208, 9.88, 10.243], [3.261, 10.345, 7.879], [5.634, 2.669, 9.764], [5.252, 4.953, 13.32], [4.238, 6.478, 11.085], [4.857, 9.589, 17.262], [3.859, 9.368, 14.269], [9.175, 4.836, 8.644], [6.327, 1.685, 5.247], [5.993, 0.391, 6.175], [7.163, 10.096, 10.014], [3.464, 9.485, 11.198], [0.166, 2.249, 5.88], [3.303, 5.57, 6.322], [0.519, 6.694, 10.454], [5.41, 5.811, 7.713], [2.508, 6.942, 6.739], [4.444, 4.351, 14.573], [6.307, 2.895, 11.216], [7.79, 8.769, 9.348], [2.224, 7.022, 8.332], [3.272, 8.268, 6.247], [9.987, 6.098, 7.977], [8.67, 9.215, 6.538], [1.891, 0.118, 5.706], [8.644, 7.897, 10.409], [4.352, 3.371, 7.583], [6.614, 1.462, 11.894], [10.084, 5.055, 5.575], [0.534, 0.724, 6.409], [9.703, 4.302, 10.077], [1.067, 7.062, 6.028], [4.725, 10.471, 10.986], [8.178, 5.076, 17.9], [8.748, 9.251, 8.159], [8.274, 3.358, 5.166], [9.363, 3.619, 7.605], [5.638, 2.512, 8.172], [5.387, 3.768, 12.199], [6.309, 10.486, 11.315], [8.204, 8.633, 14.519], [8.313, 5.397, 13.549], [4.597, 10.316, 5.607], [0.81, 0.624, 8.039], [6.348, 6.304, 8.913], [1.704, 6.062, 9.526], [6.847, 9.371, 14.077], [2.168, 0.381, 8.929], [7.698, 5.417, 8.908], [10.394, 8.281, 12.427], [4.388, 6.157, 12.651], [5.802, 0.779, 16.585], [8.476, 3.779, 13.538], [0.101, 7.925, 16.204], [1.353, 1.463, 23.164], [1.093, 5.805, 19.481], [2.874, 6.168, 16.422], [3.102, 7.861, 23.596], [3.102, 10.668, 23.536], [6.601, 10.67, 23.544], [6.604, 2.612, 23.594], [3.103, 5.419, 23.541], [6.625, 4.446, 19.848], [-0.479, 6.861, 19.712], [3.181, 4.137, 19.926], [8.342, 5.466, 21.588], [0.376, 5.312, 17.598], [8.351, 8.187, 21.78], [8.352, 1.465, 23.166], [4.851, 10.714, 21.582], [-0.208, 0.659, 14.449], [6.884, 0.33, 14.823], [1.246, 10.479, 19.31], [0.096, 1.192, 18.344], [1.353, 6.713, 23.168], [6.737, 2.572, 16.161], [0.521, 2.985, 14.635], [8.341, 10.714, 21.582], [4.796, 4.267, 17.629], [6.6, 5.421, 23.55], [4.851, 5.465, 21.587], [4.854, 1.464, 23.168], [9.189, 3.069, 16.618], [3.692, 2.537, 18.689], [6.811, 9.676, 19.923], [3.102, 2.609, 23.594], [-0.397, 4.05, 22.068], [0.012, 3.189, 18.062], [8.128, 6.133, 19.624], [1.35, 5.461, 21.586], [8.361, 2.295, 19.038], [3.104, 9.299, 22.065], [1.353, 2.935, 21.776], [4.853, 8.186, 21.783], [1.35, 10.71, 21.581], [3.263, 8.04, 17.162], [8.395, 10.842, 19.391], [-0.4, 10.669, 23.534], [-0.397, 7.861, 23.594], [-0.533, 9.675, 19.95], [2.777, 6.878, 19.134], [-0.397, 9.298, 22.064], [5.065, 7.185, 17.689], [6.602, 4.055, 22.071], [7.046, 3.36, 18.034], [6.604, 7.863, 23.596], [3.103, 4.05, 22.068], [-0.106, 4.084, 19.876], [9.417, 6.417, 16.753], [-0.396, 2.61, 23.593], [8.351, 6.716, 23.171], [4.855, 2.937, 21.782], [8.147, 7.588, 17.832], [6.472, 8.603, 18.252], [4.854, 6.714, 23.172], [8.353, 2.938, 21.78], [-0.399, 5.42, 23.539], [2.064, 3.32, 17.576], [3.376, 4.374, 16.241], [3.899, 1.864, 16.55], [1.352, 8.184, 21.778], [1.593, 1.858, 13.107], [6.602, 9.304, 22.068], [4.707, 5.829, 19.357], [4.139, 0.417, 14.833], [7.457, 10.38, 17.573], [0.96, 1.511, 14.431], [1.342, 3.198, 10.658], [9.02, 5.948, 14.899], [3.234, 1.16, 15.578], [5.355, 8.72, 14.387], [9.031, 3.321, 10.841], [8.555, 2.179, 14.847], [1.996, 9.189, 18.121], [1.304, 4.209, 12.608], [1.142, 3.152, 13.4], [2.855, 1.086, 19.57], [-0.085, 8.872, 14.436], [7.717, 3.589, 10.969], [6.474, 7.163, 19.82], [5.622, 1.862, 18.459], [2.816, 8.684, 15.262], [6.793, 9.472, 12.461], [1.895, 1.127, 15.441], [2.503, 1.813, 9.59]]}, "run_times": ["melt and quench of 2 cells with the learned potential PET-MAD, 64 runs (166 atoms): 3,548 to 6,232 s each on 4 vCPUs (AMD EPYC, Intel Xeon).", "r²SCAN relaxation, 127 runs (166 atoms): 503 to 9,206 s each on 16 vCPUs (AMD EPYC, Intel Xeon).", "HSE06 single point, 4 runs (166 atoms): 653 to 1,732 s each on 16 vCPUs (AMD EPYC, Intel Xeon)."]}